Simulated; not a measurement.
{"formula": "SrFePuN3", "space_group": "P2_1/m", "property": "relaxed structure and formation energy", "method": {"name": "r²SCAN", "program": "dft", "known_error": "On compounds of Pa to Cm in our tests, with or without rVV10, it missed over 50 measured formation enthalpies by 0.07 to 0.08 eV per atom and 147 volumes by 2.2% on average."}, "notes": ["A learned potential took the relaxation's first steps, and DFT finished it. No distortion of lower symmetry was looked for, except any that an order of spins or orbitals brings, so the crystal may be unstable against one.", "The values with spin–orbit coupling rest on a further run, with no atom moved and the spins started along c. All the others leave it out. With Pa to Cm we haven't tested the coupling's effect on the formation energy against measurement, and it can differ much between functionals and between programs.", "The hull is built from a list of measured and predicted phases of these elements, in the same method. Most of those were relaxed by a learned potential and then loosely by DFT, which in a few left the potential's cell as it was.", "In our tests the cohesive energies of 22 transition metals missed by 0.4 eV per atom on average, and a compound carries its elements' errors in proportion.", "In our tests the cohesive energies of Th to Cm missed by up to 1 eV per atom.", "The density takes Pu's mass number as 244.", "A label such as N1 counts that element's sites, in the structure's order.", "Our list of phases has no other structure of this formula, so none was compared.", "A partly filled 5f shell has several states in r²SCAN, and a calculation can end in one that is up to 0.1 eV per atom above the lowest, with another gap and another ranking of the magnetic orders.", "The moments on plutonium are the spins alone, without the orbital moment, which opposes the spin and is usually as large or larger. The real moments on plutonium, and their order, may be quite different, or they may vanish.", "Plutonium has no stable isotope, so this crystal is radioactive.", "r²SCAN can choose the wrong magnetic order, or give one to a crystal that really has none."], "caution": "Some of these results are doubtful; see the notes after them.", "structure": {"cell": {"a": 7.384, "b": 3.465, "c": 7.623, "beta": 100.8}, "sites": [["Sr", "2e", 0.1761, 0.25, 0.2006], ["Fe", "2e", 0.086, 0.25, 0.5924], ["Pu", "2e", 0.6491, 0.25, 0.1648], ["N", "2e", 0.1377, 0.25, 0.8462], ["N", "2e", 0.5619, 0.25, 0.8671], ["N", "2e", 0.8318, 0.25, 0.4942]], "relaxed_in": "r²SCAN", "before_relaxation": {"source": "a calculated one from the Alexandria database", "space_group": "P2_1/m", "cell": {"a": 7.308, "b": 3.448, "c": 7.578, "beta": 100.24}, "sites": [["Sr", "2e", 0.1744, 0.25, 0.198], ["Fe", "2e", 0.0754, 0.25, 0.5956], ["Pu", "2e", 0.6495, 0.25, 0.1676], ["N", "2e", 0.143, 0.25, 0.8455], ["N", "2e", 0.5625, 0.25, 0.8677], ["N", "2e", 0.8391, 0.25, 0.4634]]}}, "values": {"formation_energy_eV_per_atom": -0.922, "energy_above_hull_meV_per_atom": 38, "cohesive_energy_eV_per_atom": 4.93, "band_gap_eV": 0.49, "gap_is_direct": false, "least_direct_gap_eV": 0.64, "density_g_per_cm3": 7.45, "volume_Å3_per_atom": 15.96, "magnetic_order": "antiferromagnetic", "kind_of_order_is_decided_in_this_method": false, "net_moment_μB_per_formula_unit": 0.0, "formation_energy_with_spin_orbit_eV_per_atom": -0.952, "band_gap_with_spin_orbit_eV": 0.46, "dimensions_of_bonding": 3, "is_polar": false, "nearest_neighbours_Å": {"Fe–N": 1.89, "Pu–N": 2.24, "Sr–N": 2.66}, "neighbours": {"Sr": "7 N at 2.66 to 2.91 Å", "Fe": "4 N (1 at 1.89, 1 at 1.90 and 2 at 1.99 Å), 2 Fe at 2.43 Å and 2 Pu at 2.98 Å [FeN₄ tetrahedron, angles 102 to 121°]", "Pu": "6 N at 2.24 to 2.62 Å, 2 Fe at 2.98 Å and 4 Pu (2 at 3.46 and 2 at 3.48 Å) [PuN₆ octahedron, uneven bonds, angles 79 to 108°]", "N1": "1 Fe at 1.90 Å, 2 Pu at 2.35 Å and 3 Sr (1 at 2.66 and 2 at 2.86 Å)", "N2": "3 Pu (1 at 2.24 and 2 at 2.31 Å) and 2 Sr at 2.72 Å", "N3": "3 Fe (1 at 1.89 and 2 at 1.99 Å), 1 Pu at 2.62 Å and 2 Sr at 2.91 Å"}, "shortest_distances_of_other_pairs_Å": {"Sr–Fe": 3.18, "Sr–Sr": 3.46, "Sr–Pu": 3.55}, "lowest_mixture_of_other_formulas": [{"formula": "FePu2N3", "space_group": "Immm", "share_of_atoms": 0.333, "formation_energy_eV_per_atom": -1.191, "structure_is_by_analogy": true}, {"formula": "Sr3Fe3N5", "space_group": "P-1", "share_of_atoms": 0.306, "formation_energy_eV_per_atom": -0.65, "structure_is_from": "the Materials Project"}, {"formula": "SrPuN2", "space_group": "R-3m", "share_of_atoms": 0.222, "formation_energy_eV_per_atom": -1.328, "structure_is_by_analogy": true}, {"formula": "SrFeN3", "space_group": "Cmcm", "share_of_atoms": 0.139, "formation_energy_eV_per_atom": -0.498, "structure_is_from": "Alexandria"}], "energy_above_that_mixture_meV_per_atom": 38}, "notes_on_the_results": {"notes": ["Through its 7 N, Sr shares faces with 2 Sr, edges with 2 Sr, 3 Fe and 4 Pu, and corners with 3 Fe and 6 Pu. Through its 4 N, Fe shares edges with 3 Sr, 2 Fe and 2 Pu, and corners with 3 Sr, 2 Fe (Fe–N–Fe 121°) and 1 Pu. Through its 6 N, Pu shares edges with 4 Sr, 2 Fe and 4 Pu, and corners with 6 Sr and 1 Fe.", "The formation energy is relative to fcc Sr (ferromagnetic in r²SCAN, unlike the real metal; the moments lower that metal by about 8 meV per Sr atom), ferromagnetic bcc Fe, distorted δ-Pu (not its usual form, antiferromagnetic in r²SCAN, unlike the real metal) and N₂ molecules.", "Its gap is called direct or indirect in the zone of the magnetic cell, which is twice as large as the crystal's primitive cell and folds its bands. r²SCAN puts the filled 5f levels of plutonium too high and the empty ones too low, so the real gap may be much wider than r²SCAN's.", "Spin–orbit coupling changes the gap by at most a third, and on average narrows the direct gaps by under a third of the least one, so the bands are taken not to be inverted by it.", "Its orders lie further apart than couplings of spins could put them, mostly by their fillings of the 5f orbitals, so the order is in doubt."]}, "run_times": {"relaxation_and_ground_state": ["The learned potential PET-OMat, first guess at the structure, which DFT may not use (12 atoms): 7 s on 4 vCPUs (Intel Xeon).", "r²SCAN single point, 3 runs (12 atoms, 48 k-points, spin-polarised): 40 s to 2.3 min each on 4 vCPUs, summing to 3.7 min.", "r²SCAN single point, 49 runs (spin-polarised): from 27 s (12 atoms, 210 k-points, light settings) to 7.5 min (24 atoms, 120 k-points, light settings) on 16 vCPUs (Intel Xeon), summing to 75 min.", "r²SCAN relaxation, with its SCF unconverged, 4 runs (spin-polarised): from 92 s (12 atoms, 210 k-points) to 6.6 min (24 atoms, 96 k-points) on 16 vCPUs (Intel Xeon), summing to 14 min.", "r²SCAN relaxation, 11 runs (spin-polarised): from 2.7 min (12 atoms, 192 k-points, 10 steps) to 29 min (12 atoms, 210 k-points, 11 steps) on 16 vCPUs (Intel Xeon), summing to 96 min.", "r²SCAN relaxation, 3 runs (24 atoms, 96 k-points, spin-polarised): from 17 min (10 steps) to 38 min (12 steps) on 32 vCPUs (Intel Xeon), summing to 89 min.", "r²SCAN single point with band energies, 4 runs (24 atoms, spin-polarised): from 55 s (36 k-points, bands at 15 k-points) to 3.0 min (108 k-points, bands at 111 k-points) on 16 vCPUs (Intel Xeon), summing to 6.9 min.", "r²SCAN+SOC single point with band energies, 2 runs (24 atoms, 36 k-points): 7.7 min (bands at 15 k-points) and 37 min (with a search for the band edges over many further k-points) on 16 vCPUs (Intel Xeon).", "Together these used 111 vCPU-hours."]}}